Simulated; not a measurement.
{"formula": "BaFeIrP2", "space_group": "I-4m2", "property": "magnetic ordering temperature, exchange couplings and magnons", "method": {"name": "r²SCAN linear response, with a classical Monte Carlo", "program": "The DFT code and UppASD 6.0.2"}, "notes": ["The spins are turned slightly, with all the electrons free to relax, and the energy is mapped on E = −Σ J e·e over pairs of unit vectors, so a positive J favours parallel spins.", "The model leaves out anisotropy, which can hold a collinear order against a small gain.", "The Curie–Weiss temperature is much rougher than an ordering temperature, and can have the wrong sign where couplings compete.", "A coupling's neighbours are the number of such pairs that an atom of its first site has, on average.", "The values leave out spin–orbit coupling.", "The remaining notes are on the crystal's structure and ground state.", "r²SCAN puts the magnetic metals Cr, Fe and Co too low in energy beside many of their compounds, so one that has been made can seem unstable, most of all where that element is among its competing phases.", "r²SCAN can give a metal moments that are too large, or that the real one lacks, and can choose the wrong order."], "caution": "Some of these results are doubtful; see the notes after them.", "structure": {"cell": {"a": 3.96, "c": 12.5}, "sites": [["Ba", "2a", 0, 0, 0], ["Fe", "2c", 0, 0.5, 0.25], ["Ir", "2d", 0, 0.5, 0.75], ["P", "4e", 0, 0, 0.3455]], "relaxed_in": "r²SCAN", "starting_structure": "a calculated one from the Open Quantum Materials Database"}, "values": {"neel_temperature_K": null, "mean_field_temperature_K": null, "curie_weiss_temperature_K": -1010, "model_keeps_the_order": false, "magnon_bandwidth_meV": null, "mean_spins_with_what_they_induce_μB": {"Fe": 2.03}, "chief_couplings": [{"pair": "Fe–Fe", "distance_Å": 3.96, "neighbours": 4, "spins": "opposed", "J_meV": -49.5}, {"pair": "Fe–Fe", "distance_Å": 5.6, "neighbours": 2, "spins": "parallel", "J_meV": -11.7}, {"pair": "Fe–Fe", "distance_Å": 5.6, "neighbours": 2, "spins": "parallel", "J_meV": -1.6}, {"pair": "Fe–Fe", "distance_Å": 6.85, "neighbours": 4, "spins": "parallel", "J_meV": -2.3}, {"pair": "Fe–Fe", "distance_Å": 6.85, "neighbours": 4, "spins": "opposed", "J_meV": 0.0}, {"pair": "Fe–Fe", "distance_Å": 7.92, "neighbours": 4, "spins": "parallel", "J_meV": -5.3}, {"pair": "Fe–Fe", "distance_Å": 8.85, "neighbours": 8, "spins": "opposed", "J_meV": -1.2}, {"pair": "Fe–Fe", "distance_Å": 8.85, "neighbours": 8, "spins": "opposed", "J_meV": 0.9}, {"pair": "Fe–Fe", "distance_Å": 8.85, "neighbours": 8, "spins": "parallel", "J_meV": 0.0}]}, "ground_state": {"method": "r²SCAN", "program": "dft", "energy_above_hull_meV_per_atom": 30, "magnetic_order": "antiferromagnetic"}, "notes_on_the_results": {"notes": ["The state that began with all its spins parallel has lost its moments, and lies 26 meV per spin above this order in r²SCAN, which is far less than parallel spins do in the model. So its spins don't follow the model, and none of these values can be relied on.", "In this calculation it is a metal.", "All of one atom's couplings add up to: Fe +132 meV. In such a sum each counts as positive where it favours this order. The model fades them out between 12 and 24 Å, and each sum is of the faded ones, though the chief couplings are given whole. Pairs that the crystal's symmetry relates have different couplings in this order, which no Heisenberg model on a rigid lattice would give. One cause may be that the order strains the cell, so that the pairs' lengths differ from those listed by up to 0.03 Å. The couplings are therefore averaged, and then add up to: Fe +128 meV. In the model, parallel spins lie 195 meV per spin above this order, with the structure held.", "Cooled in UppASD, the model ends in a spiral or canted state, 7.2 meV per spin below this order. That gain is 10.2% of the cooled state's energy. In that state the Fe–Fe pairs at 3.96 Å that are opposed in this order have a mean cosine of −0.81, and the Fe–Fe pairs at 7.92 Å that are parallel in this order have a mean cosine of +0.31. That is for the averaged couplings. With those that were calculated, a small turn lowers this order's energy markedly, so a canted state or another order may lie lower.", "In a classical Monte Carlo (UppASD) the cooled state orders at 159 K, against 544 K in mean field. Since that state isn't the collinear order that was calculated, neither of its temperatures is given as a value. Couplings from small turns may not hold so far from the calculated order, so they suggest only that turning some spins would lower it.", "The response is on a k-mesh of 648 points, with a smearing of 0.1 eV.", "A metal's distant couplings converge slowly. In our test on 142 metals of up to 16 atoms, by the force theorem, a k-mesh 1.5 times as fine, with the couplings faded out by 36 Å, changed the mean-field temperature by a median 1%. It changed those stiffnesses and magnon speeds that we would give as values by a median 3%, and one in ten by over 14%, and it reversed the order's stability against small turns in 9 of the metals.", "The remaining notes are on the crystal's structure and ground state.", "In its magnetic order, a distortion strains the crystal by up to 0.4%, which is averaged out in the structure that is given."]}, "run_times": {"this_property": ["r²SCAN single point (10 atoms, 96 k-points, spin-polarised, light settings): 12 s on 4 vCPUs (AMD EPYC).", "r²SCAN single point with exchange couplings (10 atoms, 648 k-points, spin-polarised): 11 min on 16 vCPUs (Intel Xeon).", "UppASD, classical Heisenberg Monte Carlo temperature scan with the model's ground state (2 spins and 602 couplings per cell, supercells of some thousands of spins): 16 min on 2 vCPUs (AMD EPYC).", "Together these used 3.4 vCPU-hours."]}}